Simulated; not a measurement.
{"molecule": "SiMe3(OH)", "what": "The cross section and rate for the ionisation of hydroxytrimethylsilane by electrons, with its polarisability, in the gas", "formula": "C3H10OSi", "ligands": {"Me": "methyl", "OH": "hydroxo"}, "about": "Each species is calculated as one molecule in vacuum, in its lowest form found. Molecules are chosen to fill series, and some have never been made.", "series": ["The ions of MMe3(OH), in the gas", "The ions of Si(OH)X3, in the gas", "The ions of SiMe3X, in the gas", "The ions of SiMeₙ(OH), in the gas", "The ions of SiMe₄₋ₙ(OH)ₙ, in the gas"], "method": {"structure": "The lowest form found of the neutral, a singlet, from starts that the learned potential OrbMol-v2 proposed. It was relaxed in ωB97X-D3(BJ), in PySCF.", "cross_section": "The binary-encounter-Bethe (BEB) model of Kim and Rudd (Phys. Rev. A 50, 3954), a formula with no fitted constant, on the binding and kinetic energies of Hartree–Fock orbitals from PySCF 2.15.1. Those are in def2-TZVP. The level with the largest share (96%) of the orbital that ωB97X-D3(BJ)'s ion lacks is moved to ωB97M-V's vertical ionisation energy, as is any that lies above that, and the others keep Hartree–Fock's energies, which are often too deep. The rates depend strongly on those levels, so they're rougher than the peak. It's the total over all the ions that a collision gives, but leaves out excitation followed by autoionisation. Orbitals of like energies are listed together. Atoms beyond Ne have that basis uncontracted, and SBKJC core potentials, after Huo and Kim (Chem. Phys. Lett. 319, 576). Ionisation from those cores is left out.", "on_G₀W₀'s_levels": "The same sum, on ωB97X-D3(BJ)'s orbitals in that basis, with their binding energies from PySCF's G₀W₀ (density-fitted, by analytic continuation), and with no level moved. Each estimates a band of the photoelectron spectrum, without spin–orbit coupling, though beyond about 20 eV a real band often breaks up into satellites. Levels that DFT puts deeper than 40 eV only keep DFT's energies, and are marked so. A level's make-up is Löwdin's, in the free atoms' orbitals.", "dipole_and_polarisability": "ωB97M-V without its VV10 term, in PySCF, with all electrons in x2c-TZVPPall and diffuse functions. The polarisability is the electronic part alone, from the dipole in small static fields."}, "checks_against_measurements": ["On 13 measured peak cross sections of main-group molecules (etchants, CO2 and halides of Si, Ga, Ge and Sn), BEB on Hartree–Fock's levels is off by a mean of 1.54 Å² (20.6%), and it misses the limits that were set beforehand (20% in values, 50% in their differences, and 85% of those with the right sign). Its mean signed error is -9.8%, and its largest is 3.71 Å². Its differences between related molecules are 38% off, and 10 of the 11 that are clearly not zero have the right sign. On those 13, BEB on G₀W₀'s levels is off by 22.7%, and misses the limits too. On 7 more (alcohols, oxides of nitrogen and C2H2), which are too few to judge, the two are off by 12.5% and 20.6%, or 16.1% and 19.5% with a rough value for SiMe4.", "The rates, and the cross sections away from the peak, aren't checked.", "On 240 measured photoelectron bands up to 20 eV, of 50 small closed-shell molecules with no metal (matched in order), G₀W₀ is off by a mean of 0.24 eV (1.6%) and at most 1.0 eV, which passes the limit of 3% that was set beforehand. On 58 measured first bands of closed shells, many with heavy atoms, G₀W₀ is off by a mean of 0.15 eV (1.3%) and at most 0.5 eV, which passes the limit of 3% that was set beforehand. Radicals' aren't checked.", "On 16 measured polarisabilities (of hydrides, halides, three metallocenes and OsO4), ωB97M-V is off by a mean of 0.31 Å³ (3.6%), which passes the limit of 6% that was set beforehand, as do its trends. It had no case like this one, so this counts as unchecked."], "vertical_ionisation_energy_eV": {"ωB97M-V": 10.23, "PBE0-D3(BJ)": 9.94, "r²SCAN-D4": 9.73, "B2GP-PLYP-D3(BJ)": 10.23, "CCSD(T)": 10.43}, "Hartree–Fock_orbitals_[binding_eV,kinetic_eV,electrons]": [[11.4, 34.8, 2, "moved to the ionisation energy"], [11.6, 31.0, 2], [13.8, 44.9, 4], [14.4, 26.9, 4], [14.8, 28.1, 2], [15.3, 26.9, 4], [15.5, 27.0, 2], [16.4, 35.4, 2], [19.4, 42.9, 2], [25.0, 33.0, 4], [26.2, 29.3, 2], [36.0, 70.6, 2], [304.7, 435.9, 6], [559.0, 794.4, 2]], "BEB_cross_section_Å²": {"12 eV": 0.248, "15 eV": 1.07, "20 eV": 4.1, "30 eV": 8.61, "50 eV": 12.4, "70 eV": 13.3, "100 eV": 13.0, "200 eV": 10.4, "500 eV": 6.09, "1000 eV": 3.69}, "its_peak": {"eV": 76, "Å²": 13.3}, "BEB_rate_coefficient_for_Maxwellian_electrons_m³_per_s": {"kT = 2 eV": {"value": 1.9e-16, "with_the_methods'_highest_and_lowest_ionisation_energies": [1.7e-16, 2.2e-16]}, "kT = 3 eV": {"value": 1.8e-15, "with_the_methods'_highest_and_lowest_ionisation_energies": [1.8e-15, 2e-15]}, "kT = 5 eV": {"value": 1.4e-14, "with_the_methods'_highest_and_lowest_ionisation_energies": [1.4e-14, 1.5e-14]}, "kT = 10 eV": {"value": 8.4e-14, "with_the_methods'_highest_and_lowest_ionisation_energies": [8.3e-14, 8.6e-14]}}, "on_G₀W₀'s_levels": {"G₀W₀_levels_[binding_eV,kinetic_eV,electrons,make-up]": [[10.6, 40.8, 2, "53% C 2p, 29% O 2p"], [10.9, 33.6, 2, "64% C 2p"], [12.6, 47.0, 4, "58% O 2p, 24% C 2p"], [13.7, 27.8, 4, "57% C 2p, 38% H 1s"], [14.0, 27.2, 2, "57% C 2p, 35% H 1s"], [14.4, 26.5, 4, "56% C 2p, 32% H 1s"], [14.6, 26.7, 2, "52% C 2p, 30% H 1s"], [15.1, 30.4, 2, "45% C 2p"], [18.0, 42.3, 2, "57% O 2p"], [22.1, 33.8, 4, "52% C 2s, 37% H 1s"], [23.0, 29.7, 2, "48% C 2s, 33% H 1s"], [31.0, 70.8, 2, "71% O 2s"], [278.8, 435.5, 6, "99% C 1s", "DFT's"], [522.5, 793.8, 2, "100% O 1s", "DFT's"]], "BEB_cross_section_Å²": {"12 eV": 0.252, "15 eV": 1.48, "20 eV": 4.95, "30 eV": 9.91, "50 eV": 13.9, "70 eV": 14.7, "100 eV": 14.3, "200 eV": 11.3, "500 eV": 6.6, "1000 eV": 3.99}, "its_peak": {"eV": 74, "Å²": 14.7}, "BEB_rate_coefficient_for_Maxwellian_electrons_m³_per_s": {"kT = 2 eV": 2.2e-16, "kT = 3 eV": 2.2e-15, "kT = 5 eV": 1.7e-14, "kT = 10 eV": 9.7e-14}, "agreement": "Its first level, at 10.59 eV, is 4% above ωB97M-V's vertical ionisation energy. Its peak is 11% above that on Hartree–Fock's levels, and its rate at kT = 3 eV is 21% above theirs."}, "in_ωB97M-V": {"dipole_moment_D": 1.31, "mean_polarisability_Å³": 10.2}, "atoms_in_ωB97X-D3(BJ)_Å": "Si 0.000 0.000 0.000; C 1.641 -0.860 0.256; H 2.257 -0.316 0.992; H 1.496 -1.887 0.628; H 2.217 -0.916 -0.682; C -0.987 0.031 1.578; H -0.448 0.577 2.368; H -1.181 -0.991 1.939; H -1.959 0.526 1.422; C 0.308 1.734 -0.629; H -0.640 2.271 -0.790; H 0.907 2.312 0.095; H 0.860 1.725 -1.583; O -0.935 -0.850 -1.083; H -0.582 -0.970 -1.969", "run_times": ["ωB97X-D3(BJ) relaxations of a neutral species, with its vibrations, and its single points in four functionals and with spin–orbit coupling, and its ions at that structure, its Hartree–Fock orbitals and its dipole in small fields, in PySCF (15 atoms): 476 s on 4 vCPUs (AMD EPYC).", "ωB97X-D3(BJ) single points of a neutral and its cation, with the neutral's Hartree–Fock orbitals and G0W0 levels, in PySCF (15 atoms): 62 s on 4 vCPUs (Intel Xeon)."]}